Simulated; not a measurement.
{"formula": "Ag2V4O11", "space_group": "C2/m", "property": "point defect", "of": {"defect": "Si on V's site", "site": ["V", "4i", 0.3663, 0, 0.5776]}, "method": {"name": "HSE06 supercell at one k-point, with the atoms held where r²SCAN left them after a search in PBEsol, and corrected for its size", "program": "VASP 6.6.1, with our DFT code for the band gap and the permittivities, and pydefect 0.10.1 for the correction"}, "notes": ["This Si has no valence electron left to give once the defect's charge is −1, so at +1 the further holes are on the host's atoms. Only the nearest neighbours are listed, so longer bonds may be left out.", "The remaining notes are on the crystal's structure and ground state.", "r²SCAN puts Cu's and Ag's filled d levels too high, so such a compound's gap is typically 0.8 to 1.5 eV too narrow, and can close."], "caution": "Some of these results are doubtful; see the notes after them.", "values": {"host_band_gap_eV": 1.9, "stable_charges": [2, 1, -1], "transition_levels": [{"charges": "+2/+1", "above_valence_band_eV": 0.2, "below_conduction_band_eV": 1.69}, {"charges": "+1/-1", "above_valence_band_eV": 1.0, "below_conduction_band_eV": 0.89}]}, "structure": {"cell": {"a": 15.271, "b": 3.542, "c": 9.449, "beta": 127.24}, "sites": [["Ag", "4i", 0.1172, 0, 0.7261], ["V", "4i", 0.1461, 0, 0.15], ["V", "4i", 0.3663, 0, 0.5776], ["O", "2a", 0, 0, 0], ["O", "4i", 0.1652, 0, 0.4092], ["O", "4i", 0.1782, 0, 0.0172], ["O", "4i", 0.3187, 0, 0.3584], ["O", "4i", 0.3465, 0, 0.7819], ["O", "4i", 0.5005, 0, 0.3119]], "relaxed_in": "r²SCAN", "starting_structure": "a measured one from the Crystallography Open Database"}, "ground_state": {"method": "r²SCAN", "program": "our DFT code", "energy_above_hull_meV_per_atom": 4, "magnetic_order": "none"}, "notes_on_the_results": {"notes": ["Charges from +3 to −1 were calculated, in a supercell of 102 atoms whose images lie 10.1 Å apart. There, at one mean-value k-point, away from Γ, VASP relaxed 17 defect structures with PBEsol, and then, with r²SCAN, the best at each charge that the defect held. A relaxation stops, often at its first step in the second functional, once it is predicted to gain under 4 meV more in the first or 8 meV in the second, and that gain is counted. One that runs out of steps may have up to 50 meV left. The size correction (after Kumagai and Oba) uses a static permittivity of 10 to 51 by axis. Of two sites it is on the one that is lowest at a charge of −1, by 0.25 eV in PBEsol. Its other charges were started only there, and on another site its levels may differ.", "VASP then ran HSE06 on four of the defect's structures and on the perfect cell, with the atoms held. Those are the states that were stable in r²SCAN or might become so, and the hybrid hasn't tested any other charge. The valence-band top is the perfect cell's highest level, moved by r²SCAN's step from its k-point to the true top, and the gap of 1.9 eV is HSE06's by our DFT code.", "As the Fermi level rises through the gap, the defect's charge goes from +2 to +1, then −1. (+2/+1) lies 0.20 eV above the valence-band top and 1.69 eV below the conduction-band bottom. (+1/−1) lies 1.00 eV above the valence-band top and 0.89 eV below the conduction-band bottom. It takes more than one electron at once (negative U), and there the charge 0 lies 0.17 eV higher.", "Counting from the valence-band top, the study from r²SCAN's energies, in the same gap, has (+2/0) at 0.58 eV; (0/−1) at 1.06 eV.", "At a charge of −1, it has 5 O at 1.61 to 1.85 Å, where V had 4 O at 1.63 to 1.86 Å. At a charge of +1, it has 6 O at 1.75 to 1.82 Å, where V had 4 O at 1.63 to 1.86 Å, and lies 0.4 Å off the site, and one O atom has moved 0.7 Å off its site, and two O have formed a bond of 1.58 Å. At a charge of +2, with one unpaired electron and 67% of the atoms' spin on two O and three Ag, it has 6 O at 1.73 to 1.82 Å, where V had 4 O at 1.63 to 1.86 Å, and lies 0.5 Å off the site, and one O atom has moved 0.8 Å off its site, and two O have formed a bond of 1.51 Å.", "At a charge of +2, HSE06 leaves a force of 1.4 eV/Å, net of any in the perfect cell, on an atom, so that state might gain up to some tenths of an eV by relaxing.", "That near the valence-band top, and at so high a charge, (+2/+1) may not lie in the gap at all, given the error of the correction for the cell's size. Not every starting structure settled in the search for a distortion that traps a hole at a charge of −1, so a lower state at a charge of 0 may have been missed."], "on_the_method": {"known_error": "Only two deep acceptors' levels were checked, which were 0.06 and 0.13 eV deeper than measured."}}, "run_times": {"this_property": ["Our DFT code, r²SCAN single point (17 atoms, 48 k-points): 9 s on 4 vCPUs (AMD EPYC).", "Our DFT code, HSE06 single point with band energies (17 atoms, 81 k-points, bands at 8 k-points): 3.9 min on 16 vCPUs (AMD EPYC).", "Our DFT code, r²SCAN single point with band energies (17 atoms, 108 k-points, bands at 4 k-points): 21 s on 4 vCPUs (AMD EPYC).", "Our DFT code, r²SCAN DFPT Γ-point phonons, permittivity and Born charges with their ground state (17 atoms, 120 k-points, further k-points of its own for the field's response): 73 s on 16 vCPUs (AMD EPYC).", "pydefect, finite-size charge corrections, 29 runs: 2 to 4 s each on 4 vCPUs, summing to 85 s.", "Its runs, timed or not, include those on the perfect crystal, and the semilocal search for the defect's structures."]}}